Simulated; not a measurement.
{"formula": "RbK2GeF8", "space_group": "P2/m", "property": "effective masses", "method": {"name": "r²SCAN without spin–orbit coupling or phonons, as the bare bands' conductivity masses, averaged over each edge's carriers at 300 K", "program": "The DFT code and BoltzTraP2 26.3.1"}, "notes": ["A carrier's mass is the harmonic mean over directions.", "The distance to the next band is the least at one k-point, among the states within 0.1 eV of the edge.", "The moments are held in their order, which a real crystal may have lost at 300 K. Another order, even of nearly the same energy, can halve or double a heavy mass.", "Values are capped at 50 mₑ. A heavier mass is only rough, and the interpolation's noise can make it far too light.", "The remaining notes are on the crystal's structure and ground state.", "Where the moments lie on non-metals, the gap in r²SCAN can be far narrower than a hybrid functional's.", "r²SCAN can choose the wrong magnetic order, or give one to a crystal that really has none."], "caution": "Some of these results are doubtful; see the notes after them.", "values": {"electron_mass_mₑ": 34, "electron_masses_by_direction_mₑ": {"along a": 12, "normal to the ab plane": "over 50", "along b": "over 50"}, "electron_density_of_states_mass_mₑ": 21, "effective_density_of_conduction_states_at_300_K_per_cm3": 2.3e+21, "distance_to_the_next_conduction_band_of_its_spin_eV": 4.4, "hole_mass_mₑ": "over 50", "hole_masses_by_direction_mₑ": {"along a": 44, "along b": "over 50", "normal to the ab plane": "over 50"}, "hole_density_of_states_mass_mₑ": 24, "effective_density_of_valence_states_at_300_K_per_cm3": 2.9e+21, "distance_to_the_next_valence_band_of_its_spin_eV": 0.05}, "structure": {"cell": {"a": 4.755, "b": 5.537, "c": 7.595, "beta": 106.83}, "sites": [["Rb", "1a", 0, 0, 0], ["K", "2n", 0.402, 0.5, 0.7001], ["Ge", "1c", 0, 0, 0.5], ["F", "2m", 0.3127, 0, 0.7056], ["F", "2n", 0.1966, 0.5, 0.9857], ["F", "4o", 0.1639, 0.2322, 0.3953]], "relaxed_in": "r²SCAN", "starting_structure": "a calculated one from the Alexandria database"}, "ground_state": {"method": "r²SCAN", "program": "dft", "energy_above_hull_meV_per_atom": 17, "magnetic_order": "antiferromagnetic"}, "notes_on_the_results": {"notes": ["Electrons: 11.6 mₑ along a, 2100 normal to the ab plane and 5000 along b, with a harmonic mean of 34.4. Their density-of-states mass, with all bands and valleys, is 20.5 mₑ. At the edge's own wavevector, the next band of its spin lies 5.06 eV higher. Among the states within 0.1 eV of the edge, that vertical distance falls to about 4.40 eV.", "Holes: 43.8 mₑ along a, 220 along b and 450 normal to the ab plane, with a harmonic mean of 100. Their density-of-states mass, with all bands and valleys, is 23.7 mₑ. At the edge's own wavevector, the next band of its spin lies 0.08 eV lower. Among the states within 0.1 eV of the edge, that vertical distance falls to about 0.05 eV.", "The gap of these bands, 2.61 eV, is well under HSE06's, 4.55, so their edges may be other states than the real ones, or have other shapes.", "The magnetic cell is twice as large as the crystal's primitive cell. That folds the bands, so the next band can be the same one, brought from another wavevector."], "on_the_method": {"known_error": "We have no test on magnets or on bands as narrow as its electrons' and holes', whose masses depend strongly on the functional, and whose real carriers often hop as small polarons."}}, "run_times": {"this_property": ["r²SCAN single point with band energies, 4 runs (24 atoms, 96 k-points, spin-polarised): from 29 s (bands at 46 k-points) to 75 s (bands at 320 k-points) on 16 vCPUs (Intel Xeon), summing to 3.1 min.", "BoltzTraP2, band interpolation and Boltzmann transport (24 atoms, 22 bands, 146 irreducible k-points): 5 s on 4 vCPUs (AMD EPYC).", "Together these used 50 vCPU-minutes."]}}